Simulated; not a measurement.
{"formula": "SrLa8Ir5", "space_group": "C2/m", "property": "Bader charges", "method": {"name": "r²SCAN, with Bader's analysis of the density", "program": "our DFT code", "known_error": "In our tests on over 100 crystals, our DFT code's and VASP's mean charges of an element differed by 0.01 e in the median, and by about 0.3 e at most, in perchlorates, where our DFT code's match a calculation with all the electrons."}, "notes": ["Sites are numbered by element in the order of the structure's list, and are given only where an element's atoms differ by 0.05 e or more.", "A Bader charge is not an oxidation state: in a salt it's usually smaller, and in an alloy it also counts how the atoms share the space.", "Our own script averages the atoms' charges, and gives any maximum of the density on a bond between two like atoms of a non-metal or metalloid to those atoms.", "Electrons between the atoms, as in an electride, count as an atom's unless the density has a maximum there.", "The values leave out spin–orbit coupling."], "values": {"mean_charges_e": {"Sr": 0.37, "La": 1.13, "Ir": -1.89}, "charges_of_unlike_sites_e": {"La1": 1.22, "La2": 1.36, "La3": 1.06, "La4": 0.9, "Ir1": -1.98, "Ir2": -1.8, "Ir3": -1.93}, "mean_basin_volumes_Å3": {"Sr": 50.3, "La": 31.4, "Ir": 34.2}}, "structure": {"cell": {"a": 21.924, "b": 4.277, "c": 10.386, "beta": 103.77}, "sites": [["Sr", "2a", 0, 0, 0], ["La", "4i", 0.0727, 0, 0.6536], ["La", "4i", 0.2569, 0, 0.338], ["La", "4i", 0.3214, 0, 0.0135], ["La", "4i", 0.403, 0, 0.6408], ["Ir", "2d", 0, 0.5, 0.5], ["Ir", "4i", 0.1665, 0, 0.5073], ["Ir", "4i", 0.2027, 0, 0.8205]], "relaxed_in": "r²SCAN", "starting_structure": "a calculated one from the Alexandria database"}, "ground_state": {"method": "r²SCAN", "program": "our DFT code", "energy_above_hull_meV_per_atom": 15, "magnetic_order": "none"}, "run_times": {"this_property": ["Our DFT code, r²SCAN single point with Bader charges (14 atoms, 192 k-points): 25 s on 16 vCPUs (AMD EPYC)."]}}